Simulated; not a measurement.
{"formula": "Na3NdEr2Te6", "space_group": "C2/m", "property": "band gap", "method": {"name": "HSE06, without phonons or spin–orbit coupling, but for the values that name the coupling", "program": "our DFT code", "known_error": "In our tests on six semiconductors with 4f electrons in the core, HSE06's gap was narrower than the measured one, mostly an edge of absorption, by 0.35 eV on average and by up to 0.6."}, "notes": ["HSE06's band edges were sought on its k-mesh, at points where the ground state's bands lie at or near their edges, and where its own levels pointed to a narrower gap. So a place that symmetry doesn't fix is usually taken from those bands, and is only rough.", "Real 4f levels can lie within the gap, and absorb light below it.", "Coordinates of k are in the reciprocal axes of the conventional cell.", "The remaining notes are on the crystal's structure and ground state.", "Nd and Er are calculated as trivalent, with their 4f electrons held in the core, so those moments and levels are left out. Their PAW files are pslibrary's, regenerated with an added f projector that was set by agreement with VASP.", "The ground state's values with spin–orbit coupling are our DFT code's without it, plus the changes that VASP finds in r²SCAN, since our DFT code can't add it with our PAW files that hold 4f electrons in the core."], "caution": "The crystal's structure or ground state is in some doubt; see the notes after the results.", "structure": {"cell": {"a": 7.638, "b": 13.233, "c": 7.852, "beta": 108.95}, "sites": [["Na", "2a", 0, 0, 0], ["Na", "4g", 0, 0.3368, 0], ["Nd", "2d", 0, 0.5, 0.5], ["Er", "4h", 0, 0.1672, 0.5], ["Te", "4i", 0.2353, 0, 0.736], ["Te", "8j", 0.2506, 0.3285, 0.7365]], "relaxed_in": "r²SCAN+rVV10", "starting_structure": "a calculated one from the Alexandria database"}, "values": {"band_gap_eV": 1.77, "gap_type": "indirect", "valence_top_at": "Γ", "conduction_bottom_at": "zone-boundary point k = (0.5, 0.5, −0.5)", "least_direct_gap_eV": 2.41, "least_direct_gap_at": "near k = (0, 0.8, 0)", "band_gap_with_spin_orbit_eV": 1.47, "least_direct_gap_with_spin_orbit_eV": 2.28}, "ground_state": {"method": "r²SCAN+rVV10", "program": "our DFT code", "energy_above_hull_meV_per_atom": 3, "band_gap_eV": 1.43, "band_gap_with_spin_orbit_eV": 1.13, "magnetic_order_without_4f_moments": "none"}, "notes_on_the_results": {"notes": ["The gap with spin–orbit coupling is HSE06's, less the 0.30 eV that the coupling takes from the gap in VASP's r²SCAN on this structure. That is only an estimate, and may be too wide, since VASP's band edges weren't searched for. The least direct gap with it is estimated in the same way. The coupling can't be added in our DFT code, since our PAW files with 4f electrons in the core are only scalar-relativistic.", "The remaining notes are on the crystal's structure and ground state.", "The ground state's band edges weren't searched for again with spin–orbit coupling, so its gap with that may be too wide."]}, "run_times": {"this_property": ["Our DFT code, HSE06 single point with band energies (12 atoms, 36 k-points, bands at 4 k-points): 3.0 min on 16 vCPUs (Intel Xeon)."]}}